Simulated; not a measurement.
{"formula": "MnIn2Se3S", "space_group": "P1", "property": "altermagnetism and spin splitting", "method": {"name": "r²SCAN+rVV10", "program": "dft", "known_error": "Its classing of a given order agreed with a second analysis for all 137 antiferromagnets in our tests, so it is as sure as the calculated order and structure."}, "notes": ["In the calculated order, spins are opposed in all of the Mn–Mn pairs at 5.72 Å and in none at 5.75 Å. The real crystal's pattern can be another.", "The remaining notes are on the crystal's structure and ground state.", "Without a U, the gap in r²SCAN+rVV10 of a compound with moments on an open d shell can be several times too narrow.", "r²SCAN+rVV10 can choose the wrong magnetic order, or give one to a crystal that really has none."], "values": {"is_altermagnet": false, "largest_spin_moment_within_a_sphere_μB": 4.19}, "structure": {"cell": {"a": 5.716, "b": 5.747, "c": 6.998, "alpha": 65.81, "beta": 66.05, "gamma": 89.72}, "sites": [["Mn", "1a", 0, 0, 0], ["In", "1a", 0.2412, 0.7553, 0.5105], ["In", "1a", 0.4861, 0.5055, 0.0067], ["Se", "1a", 0.0746, 0.1372, 0.2755], ["Se", "1a", 0.6351, 0.6019, 0.2749], ["Se", "1a", 0.8556, 0.3611, 0.7379], ["S", "1a", 0.3727, 0.8924, 0.7531]], "relaxed_in": "r²SCAN+rVV10", "starting_structure": "a calculated one from the Open Quantum Materials Database"}, "ground_state": {"method": "r²SCAN+rVV10", "program": "dft", "energy_above_hull_meV_per_atom": 24, "magnetic_order": "antiferromagnetic"}, "notes_on_the_results": {"notes": ["It isn't an altermagnet, since a translation takes one spin's atoms to the other's, which makes the two spins' bands the same at every k-point. None of the orders that were searched is one."]}}